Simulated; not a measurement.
{"formula": "ScIr3", "space_group": "Pm-3m", "property": "plasma frequency and Fermi velocity", "method": {"name": "r²SCAN", "program": "The DFT code and BoltzTraP2 26.3.1", "known_error": "In our tests on 28 metals, its plasma frequencies missed the measured ones by 13% in the median and were mostly too high, most of all in the magnets Fe and FeSn, at 1.7 and 2.6 times the measured."}, "notes": ["BoltzTraP2 interpolated the bands from 330 irreducible k-points. The sums over the Fermi surface are at 300 K, without spin–orbit coupling. The plasma frequency is Drude's, unscreened. All electrons are taken to have one mean free path λ, which isn't calculated. Correlations that make electrons heavier are left out."], "structure": {"cell": {"a": 3.918}, "sites": [["Sc", "1a", 0, 0, 0], ["Ir", "3c", 0, 0.5, 0.5]], "relaxed_in": "r²SCAN", "starting_structure": "a calculated one from the Materials Project"}, "values": {"plasma_frequency_eV": 6.28, "rms_fermi_velocity_1e5_m_per_s": 4.48, "resistivity_times_mean_free_path_1e-16_ohm_m2": 6.33}, "ground_state": {"method": "r²SCAN", "program": "dft", "energy_above_hull_meV_per_atom": 6, "magnetic_order": "none"}, "run_times": {"this_property": ["r²SCAN single point with band energies, 5 runs (4 atoms, 686 k-points): from 2 s (bands at 60 k-points) to 8 s (bands at 330 k-points) on 4 vCPUs, summing to 27 s.", "BoltzTraP2, band interpolation and Boltzmann transport, 3 runs (4 atoms, 7 bands): from 10 s (60 irreducible k-points) to 13 s (330 irreducible k-points) on 4 vCPUs (Intel Xeon), summing to 35 s.", "Together these used 4.1 vCPU-minutes."]}}